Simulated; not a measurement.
{"title": "In (adatom) + Al (top layer) → In (top layer) + Al (adatom), on AlAs(110), with its path", "sort": "an adatom's exchange into the top layer", "process": "epitaxy on AlAs from the vapour, or its doping, pretreatment or contamination", "equation": "In (adatom) + Al (top layer) → In (top layer) + Al (adatom)", "surface": "AlAs(110): unreconstructed, and the face of cleavage rather than the usual one of growth. It is clean. Before the step it holds one adatom, in the lowest place that was found outside the top layer. The displaced atom ends wherever the lowest path that was found leaves it, which needn't be its own lowest place.", "series": [{"series": "an adatom's exchange into the top layer, as the crystal changes (dopant: In; its sublattice: cation sites; face: (110); cover: none)", "what_changes": "the crystal", "here": "AlAs"}, {"series": "an adatom's exchange into the top layer, as the dopant changes (its sublattice: cation sites; crystal: AlAs; face: (110); cover: none)", "what_changes": "the dopant", "here": "In"}], "method": {"slab": "The slab has 5 atomic layers, and was built at the bulk's r²SCAN+rVV10 lattice constants. Its lowest layer is held, as is the underside's ending of H. The top's reconstruction and cover were chosen, and weren't tested against others. For this record DFT relaxed all but the 24 held atoms of the slab's 73 (Al₃₀InAs₃₀H₁₂), in a periodic cell of 12.02 by 11.33 Å at 90° (1.36 nm²) that is 25 Å high.", "dft": "Plane-wave PAW DFT in our DFT code, with a cutoff of 510 eV (around which the plane waves fade out), a 2×2 mesh of k-points shifted from Γ by 0.5 and 0.5 of a step, Gaussian smearing of 0.02 eV and a dipole correction. Structures were converged on r²SCAN+rVV10's own forces, to 0.03 eV/Å unless a doubt says otherwise, by our optimiser, in which a learned potential only chooses the next point. Each energy is then a single point with a search for lower electronic states, magnetic ones included. The values in HSE06-D3(BJ), rev-vdW-DF2 and RPBE are such single points on r²SCAN+rVV10's structures, and not those methods' own minima or saddles. RPBE has no dispersion term, so can put a state that dispersion binds, as it does a large adsorbed molecule, far too high.", "search": "Paths were searched with the potential PET-MAD (PET-MAD-S 1.6, learned from r²SCAN without spin), with D3(BJ) added. It relaxed 28 chains of images to 7 given ends, and found 24 paths, repeats included. 4 of the lowest paths were then tried in DFT. The record gives one that runs downhill from the gas if there is one, and otherwise the lowest, preferring those without side reactions. Each saddle has a negative curvature in DFT, and was followed down on both sides. A lower path, or another reaction altogether, may exist.", "zero_point_terms": "They are harmonic, from the vibrations of 7 atoms at and around the reacting bonds, with all the others held. Each is for r²SCAN+rVV10's own states, and needn't suit a method whose value is between others.", "warnings": "The optimiser's points go through the program's interface for dynamics, which can warn of a trajectory's energy whenever the search jumps to an unrelated structure. A real change of electronic state at a given structure shows against its single point, and is then listed as a doubt."}, "known_errors": ["This sort of step hasn't been checked against measurements. Where 17 of our saddles' energies from the gas were set against experiments, mostly for small molecules on silicon and metals, r²SCAN+rVV10 was off by 0.38 eV on average (70% of their mean size), and too low in 16. On the same structures the error was 0.30 eV (55%) in rev-vdW-DF2, 0.28 eV (51%) in RPBE.", "In 94 random steps of this kind, a second search with two to four times the tries found a path more than 0.1 eV lower, or one with no barrier, in 6, where barriers averaged 1.0 eV. Six slower ones hadn't ended, and neither search can find a mechanism that wasn't among its routes.", "On our structures, mostly of non-metals, VASP's single points repeated 133 of r²SCAN+rVV10's barriers to 0.008 eV on average (1% of their mean size), and 159 reaction energies to 0.012 eV (1%). A finer k-mesh moved such values by under 0.01 eV on average (under 1%), and by 0.17 eV at most.", "Energies are electronic ones, extrapolated to no smearing, with no zero-point, thermal or entropy terms and no spin–orbit coupling. They hold for this slab and coverage, and the slab's size wasn't varied for this case."], "reacting_bonds": {"site_and_mechanism": "the In adatom takes a top Al atom's place, and pushes it out onto the surface"}, "outcome": "Two saddles were found on the path.", "values": [{"quantity": "barrier", "definition": "The energy of saddle 2 less that of the surface before the step. It's the path's largest rise from a minimum to a later saddle.", "eV": {"r²SCAN+rVV10": 1.67, "HSE06-D3(BJ)": 1.71, "rev-vdW-DF2": 1.52, "RPBE": 1.57}, "agreement": "The slab's 3 methods with dispersion span 0.19 eV, or 11% of r²SCAN+rVV10's value.", "zero_point_term_to_add_eV": {"r²SCAN+rVV10": -0.02}}, {"quantity": "reverse barrier", "definition": "The energy of saddle 2 less that of the path's end. It's the largest such rise on the way back from the path's end.", "eV": {"r²SCAN+rVV10": 0.57, "HSE06-D3(BJ)": 0.61, "rev-vdW-DF2": 0.47, "RPBE": 0.39}, "agreement": "The slab's 3 methods with dispersion span 0.14 eV, or 25% of r²SCAN+rVV10's value.", "zero_point_term_to_add_eV": {"r²SCAN+rVV10": -0.01}}, {"quantity": "reaction energy", "definition": "The energy of the path's end less that of the surface before the step. It's negative where the step releases energy. The product is the minimum in which this path ends, and may not be the lowest.", "eV": {"r²SCAN+rVV10": 1.1, "HSE06-D3(BJ)": 1.1, "rev-vdW-DF2": 1.06, "RPBE": 1.18}, "agreement": "The slab's 3 methods with dispersion agree on the sign, and span 0.04 eV, or 4% of r²SCAN+rVV10's value. RPBE, without dispersion, has the same sign as r²SCAN+rVV10.", "zero_point_term_to_add_eV": {"r²SCAN+rVV10": -0.01}}, {"quantity": "reaction energy to the lowest product found", "definition": "The same equation's energy, to the lowest product of a separate search over sites and conformers, which a learned potential proposed and DFT relaxed. No path to that product was calculated. This case's series take this value. In it Al8 is bonded to As6, As5, Al3 and As15; In73 is bonded to As4, As20 and As5.", "eV": {"r²SCAN+rVV10": 1.0, "HSE06-D3(BJ)": 0.95, "rev-vdW-DF2": 1.04, "RPBE": 1.04}, "agreement": "The slab's 3 methods with dispersion agree on the sign, and span 0.09 eV, or 9% of r²SCAN+rVV10's value. RPBE, without dispersion, has the same sign as r²SCAN+rVV10."}], "rate_constants": {"about": "log₁₀ of rates in s⁻¹ over one saddle at one site, by harmonic transition-state theory. Each takes its method's energies, and r²SCAN+rVV10's quantum vibrations of the atoms that the zero-point terms cover, with those under 50 cm⁻¹ raised to that. The spread is that of the methods with dispersion. It isn't the whole error, since tunnelling, other paths, anharmonic motion and the other atoms' entropy are left out. None is given where a barrier is too low for the theory, or from a molecule that the method binds by under 3kT. They haven't been checked against measurements, and aren't rates of growth or etching.", "tables": [{"of": "From the surface before the step over saddle 2.", "rates": [{"celsius": 400, "log10_per_second": {"r²SCAN+rVV10": 0.3, "HSE06-D3(BJ)": 0.0, "rev-vdW-DF2": 1.4, "RPBE": 1.1}, "spread_in_decades": 1.4}, {"celsius": 550, "log10_per_second": {"r²SCAN+rVV10": 2.6, "HSE06-D3(BJ)": 2.3, "rev-vdW-DF2": 3.5, "RPBE": 3.2}, "spread_in_decades": 1.2}, {"celsius": 700, "log10_per_second": {"r²SCAN+rVV10": 4.2, "HSE06-D3(BJ)": 4.0, "rev-vdW-DF2": 4.9, "RPBE": 4.7}, "spread_in_decades": 0.9}]}, {"of": "Backwards from the path's end over saddle 2.", "rates": [{"celsius": 400, "log10_per_second": {"r²SCAN+rVV10": 8.5, "HSE06-D3(BJ)": 8.2, "rev-vdW-DF2": 9.3, "RPBE": 9.8}, "spread_in_decades": 1.1}, {"celsius": 550, "log10_per_second": {"r²SCAN+rVV10": 9.3, "HSE06-D3(BJ)": 9.0, "rev-vdW-DF2": 9.9, "RPBE": 10.4}, "spread_in_decades": 0.9}, {"celsius": 700, "log10_per_second": {"r²SCAN+rVV10": 9.8, "HSE06-D3(BJ)": 9.6, "rev-vdW-DF2": 10.3, "RPBE": 10.7}, "spread_in_decades": 0.7}]}]}, "notes": ["HSE06-D3(BJ)'s values are less sure, since the program warned of the surface before the step (dispersion reference change)."], "states": {"about": "All of these are r²SCAN+rVV10's, unless a key names another method. An atom's number is its place in the cell, and a bonded neighbour is any atom within about 1.3 times the sum of the covalent radii, which at a saddle can be a mere contact. Energies count from the surface before the step, with any arriving gas far away. An imaginary wavenumber is from DFT's curvature along a direction that the optimiser's model gave, so its size is a lower limit. Atoms' moments are Hirshfeld's. A slab's gap and edges are those of the whole thin slab at its k-points, surface states and underside included, so they aren't the material's own. Those points omit Γ, so they can overstate even the slab's gap, and serve only to compare states. The dipole is the whole cell's, and is positive where its positive end is on top.", "in_order": [{"state": "the surface before the step", "is": "a minimum", "energy_eV": 0.0, "bonded_neighbours_Å": {"In73": "Al2 2.95, As5 3.11, As4 3.11", "Al2": "As14 2.46, As11 2.47, As10 2.47, In73 2.95"}, "bader_charges_e": {"In73": 0.28, "Al2": 1.69}, "moments_muB": {"cell": 1.0, "In73": 0.44, "Al2": 0.24}, "gap_eV": {"r²SCAN+rVV10": 0.71, "HSE06-D3(BJ)": 0.94}, "band_edges_from_the_vacuum_eV": {"r²SCAN+rVV10": {"highest_filled": -4.44, "lowest_empty": -3.73}, "HSE06-D3(BJ)": {"highest_filled": -4.5, "lowest_empty": -3.57}}, "dipole_e_Å": 0.21}, {"state": "the path's start", "is": "a minimum", "energy_eV": 0.0}, {"state": "saddle 1", "is": "a saddle", "energy_eV": 0.14, "imaginary_wavenumber_per_cm": 25, "bonded_neighbours_Å": {"In73": "Al2 2.92, As4 3.02", "Al2": "As11 2.45, As14 2.45, As10 2.47, In73 2.92"}, "bader_charges_e": {"In73": 0.28, "Al2": 1.71}, "moments_muB": {"cell": 1.0, "In73": 0.44, "Al2": 0.25}, "gap_eV": {"r²SCAN+rVV10": 0.72, "HSE06-D3(BJ)": 0.93}, "dipole_e_Å": 0.23, "other_bonds_since_the_reactants": "As5–In73 parted"}, {"state": "intermediate 1", "is": "a minimum", "energy_eV": 0.03, "other_bonds_since_the_reactants": "As10–In73 formed, and As5–In73 parted"}, {"state": "saddle 2", "is": "a saddle", "energy_eV": 1.67, "imaginary_wavenumber_per_cm": 67, "bonded_neighbours_Å": {"In73": "Al2 2.70, As10 2.73, As14 3.29", "Al2": "As11 2.43, As14 2.51, In73 2.70"}, "bader_charges_e": {"In73": 0.33, "Al2": 1.34}, "moments_muB": {"cell": 1.0, "Al2": 0.31, "In73": 0.13, "As11": 0.11}, "gap_eV": {"r²SCAN+rVV10": 0.6, "HSE06-D3(BJ)": 0.79}, "dipole_e_Å": 0.14, "other_bonds_since_the_reactants": "As10–In73 formed, and Al2–As10 and As5–In73 parted"}, {"state": "the path's end", "is": "a minimum", "energy_eV": 1.1, "bonded_neighbours_Å": {"In73": "As10 2.61, As11 2.61, As14 2.66, Al2 2.96", "Al2": "As5 2.64, Al3 2.80, In73 2.96"}, "bader_charges_e": {"In73": 0.58, "Al2": 0.5}, "moments_muB": {"cell": 1.0, "Al2": 0.25, "In73": 0.22, "Al3": 0.16}, "gap_eV": {"r²SCAN+rVV10": 0.76, "HSE06-D3(BJ)": 1.01}, "dipole_e_Å": 0.17, "other_bonds_since_the_reactants": "Al2–Al3, Al2–As5, As10–In73, As11–In73 and As14–In73 formed, and Al2–As10, Al2–As11, Al2–As14, As4–In73 and As5–In73 parted"}]}, "structures": {"about": "Positions in Å of the reacting groups and the atoms that hold them, with the vacuum along +z. The slab is periodic in its plane, so two bonded atoms may be printed a cell apart. The minima and saddles are r²SCAN+rVV10's.", "the path's start": "Al2 4.01 -0.21 15.18; Al3 8.00 -0.50 14.87; As4 2.04 4.02 15.45; As5 5.97 4.02 15.45; As10 2.02 -1.62 15.54; As11 6.00 -1.62 15.54; As14 4.01 1.32 13.25; In73 4.00 2.14 16.97", "saddle 1": "Al2 4.02 -0.25 15.12; Al3 8.00 -0.50 14.87; As4 2.03 4.02 15.41; As5 6.01 3.98 15.51; As10 2.00 -1.61 15.54; As11 6.00 -1.63 15.55; As14 4.02 1.33 13.25; In73 2.86 1.62 17.04", "saddle 2": "Al2 5.39 0.66 15.25; Al3 8.05 -0.58 14.85; As4 1.99 3.98 15.49; As5 6.01 3.96 15.46; As10 1.86 -1.72 15.62; As11 6.03 -1.66 15.53; As14 4.02 1.35 13.25; In73 2.89 0.72 16.28", "the path's end": "Al2 6.21 1.57 16.22; Al3 7.96 -0.34 15.16; As4 1.98 3.96 15.53; As5 6.03 4.05 15.35; As10 1.92 -1.70 15.62; As11 6.14 -1.89 15.56; As14 4.01 1.39 13.23; In73 4.09 -0.29 15.30"}, "run_times": ["relaxations with the learned potential PET-MAD and D3(BJ), 6 runs (73 atoms): 25 to 80 s each on 8 vCPUs (AMD EPYC).", "r²SCAN+rVV10 relaxation in our DFT code, with the learned potential PET-MAD choosing the steps, 5 runs (73 atoms): 200 to 581 s each on 16 vCPUs (AMD EPYC, Intel Xeon).", "r²SCAN+rVV10 single point in our DFT code, with a search for lower electronic states, 15 runs (73 atoms): 157 to 550 s each on 16 vCPUs (AMD EPYC, Intel Xeon).", "search for the step's paths with the learned potential PET-MAD and D3(BJ), 2 runs (73 atoms): 1,940 to 3,476 s each on 16 vCPUs (AMD EPYC).", "r²SCAN+rVV10 search for saddles and their ends in our DFT code, with the learned potential PET-MAD choosing the steps, 2 runs (73 atoms): 8,722 to 21,230 s each on 16 vCPUs (AMD EPYC, Intel Xeon).", "rev-vdW-DF2 single point in our DFT code, with a search for lower electronic states, 3 runs (73 atoms): 129 to 182 s each on 16 vCPUs (AMD EPYC, AMD EPYC 9755).", "RPBE single point in our DFT code, with a search for lower electronic states, 3 runs (73 atoms): 103 to 164 s each on 16 vCPUs (AMD EPYC).", "HSE06-D3(BJ) single point in our DFT code, with a search for lower electronic states, 2 runs (73 atoms): 17 to 24 s each on one H200.", "rev-vdW-DF2 single points on 3 structures in our DFT code, with a search for lower electronic states, 2 runs (73 atoms): 255 to 324 s each on 16 vCPUs (AMD EPYC).", "RPBE single points on 3 structures in our DFT code, with a search for lower electronic states, 2 runs (73 atoms): 421 to 453 s each on 16 vCPUs (AMD EPYC, AMD EPYC 9755).", "HSE06-D3(BJ) single points on 3 structures in our DFT code, with a search for lower electronic states (73 atoms): 63 s on one H200.", "r²SCAN+rVV10 force constants by finite differences in our DFT code, 8 runs (73 atoms): 1,026 to 1,703 s each on 16 vCPUs (AMD EPYC, AMD EPYC 9755, Intel Xeon).", "HSE06-D3(BJ) single point in our DFT code, with a search for lower electronic states (73 atoms): 19 s on one H100.", "HSE06-D3(BJ) single points on 3 structures in our DFT code, with a search for lower electronic states (73 atoms): 52 s on one H100."]}